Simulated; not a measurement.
{"formula": "CuAuNb2S4", "space_group": "P-3m1", "property": "electric field gradients and quadrupole couplings", "method": {"name": "r²SCAN", "program": "dft", "known_error": "These runs use's own PAW data, which differ from the ground state's."}, "notes": ["The gradients are for atoms at rest. Vzz is the tensor's principal value of largest size. A coupling is the size of eQVzz/h, for the isotope's tabulated quadrupole moment Q (Stone, IAEA, INDC(NDS)-0833, 2021). A site's number counts its element's sites in the structure's order.", "Spin–orbit coupling is left out, which can move the gradients at and beside Au. In our tests it moved some heavy elements' by next to nothing, and Bi's in Bi₂Se₃ by over half.", "The remaining notes are on the crystal's structure and ground state.", "r²SCAN puts Cu's and Ag's filled d levels too high, so such a compound's gap is typically 0.6 to 1.1 eV too narrow, and can close.", "With spin–orbit coupling a gap in r²SCAN is usually too narrow, so it needn't be nearer the real one than the gap without."], "values": {"sites": {"Cu": {"Vzz_1e21_V_per_m2": -9.15, "asymmetry": 0.0, "isotope": "63Cu", "quadrupole_coupling_size_MHz": 48.7, "highest_NQR_line_MHz": 24.3}, "Au": {"Vzz_1e21_V_per_m2": -40.7, "asymmetry": 0.0, "Vzz_axis": "along c (towards a neighbouring S)", "isotope": "197Au", "quadrupole_coupling_size_MHz": 538, "highest_NQR_line_MHz": 269}, "Nb": {"Vzz_1e21_V_per_m2": -5.46, "asymmetry": 0.0, "isotope": "93Nb", "quadrupole_coupling_size_MHz": 42.3, "highest_NQR_line_MHz": 7.05}, "S1": {"Vzz_1e21_V_per_m2": 2.32, "asymmetry": 0.0, "isotope": "33S", "quadrupole_coupling_size_MHz": 3.88, "highest_NQR_line_MHz": 1.94}, "S2": {"Vzz_1e21_V_per_m2": 5.34, "asymmetry": 0.0, "isotope": "33S", "quadrupole_coupling_size_MHz": 8.96, "highest_NQR_line_MHz": 4.48}}}, "structure": {"cell": {"a": 3.353, "c": 15.095}, "sites": [["Cu", "1a", 0, 0, 0], ["Au", "1b", 0, 0, 0.5], ["Nb", "2d", "1/3", "2/3", 0.2445], ["S", "2c", 0, 0, 0.1418], ["S", "2c", 0, 0, 0.3463]], "relaxed_in": "r²SCAN", "starting_structure": "a calculated one from the Open Quantum Materials Database"}, "ground_state": {"method": "r²SCAN", "program": "dft", "energy_above_hull_meV_per_atom": 56, "magnetic_order": "none"}, "notes_on_the_results": {"notes": ["By Löwdin's projections in the DFT code, Au's d orbitals hold 9.69 electrons, and dxy + dx²−y² − (dxz + dyz)/2 − dz² is +0.24, with z along the axis of Vzz. These counts move charge from anions to cations, so they compare only between sites with like neighbours, and to about 0.03 electron. A positive imbalance makes Vzz more positive, but uneven p orbitals, which aren't counted, often outweigh it.", "The gradient at Au is less sure than the known error says. Those of linear gold(I) were 11 to 38% too small, and those of square-planar gold(III) up to 1.9 mm/s off, most of all where the measured one is near zero."]}, "run_times": {"this_property": ["r²SCAN single point with electric field gradients (8 atoms, 288 k-points): 21 s on 4 vCPUs (Intel Xeon).", "r²SCAN single point (8 atoms, 288 k-points): 11 s on 4 vCPUs (AMD EPYC).", "Together these used 2.1 vCPU-minutes."]}}